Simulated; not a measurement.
{"formula": "Ba4IrAu", "space_group": "C2/c", "property": "one free layer's structure and bands, and the energy to peel it off the crystal", "method": {"name": "r²SCAN+rVV10", "program": "dft", "known_error": "In our tests its exfoliation energies lay within the wide scatter of measurements for three crystals and 35% under the one measurement for a fourth, and of gapless layers only graphene has been compared, whose work function it put 0.3 eV too low."}, "notes": ["The layer's values leave out spin–orbit coupling.", "The layer was relaxed with about 14 Å of vacuum between its images, keeping its symmetry, and wasn't tested for distortions or unstable vibrations. Its cell is converged to about 0.3% by its stress, with any steps made between relaxations in fixed cells.", "The space group and the ground state are the bulk crystal's, as are the sizes of the errors in the later notes, though their warnings about the method hold for the layer too.", "The remaining notes are on the crystal's structure and ground state.", "r²SCAN+rVV10 can give a metal moments that are too large, or that the real one lacks, and can choose the wrong order."], "caution": "Some of these results are doubtful; see the notes after them.", "structure": {"free_layer": {"layer_group_in_its_standard_setting": "p112/a", "cell": {"a": 7.698, "b": 7.775, "gamma": 106.67}, "columns": ["element", "x", "y", "height_Å"], "atoms": [["Ba", 0.5309, 0.7619, -3.364], ["Ba", 0.9691, 0.2382, -3.364], ["Ba", 0.0045, 0.7698, -0.887], ["Ba", 0.4955, 0.2302, -0.887], ["Ba", 0.5045, 0.7698, 0.887], ["Ba", 0.9955, 0.2302, 0.887], ["Ba", 0.0309, 0.7619, 3.364], ["Ba", 0.4691, 0.2382, 3.364], ["Ir", 0.75, 0.0, -1.427], ["Ir", 0.25, 0.0, 1.427], ["Au", 0.25, 0.5, -1.343], ["Au", 0.75, 0.5, 1.343]], "relaxed_in": "r²SCAN+rVV10"}, "bulk_crystal": {"cell": {"a": 9.314, "b": 17.881, "c": 7.809, "beta": 125.83}, "sites": [["Ba", "8f", 0.2308, 0.184, 0.2483], ["Ba", "8f", 0.2302, 0.0521, 0.7295], ["Ir", "4e", 0, 0.0767, 0.25], ["Au", "4e", 0, 0.5714, 0.25]], "relaxed_in": "r²SCAN+rVV10", "starting_structure": "a calculated one from the Alexandria database"}}, "values": {"exfoliation_energy_meV_per_Å2": 33.5, "exfoliation_energy_meV_per_atom": 165, "exfoliation_energy_from_a_better_stacking_meV_per_Å2": 33.8, "layer_band_gap_eV": 0.0, "layer_states_at_fermi_level_per_eV_per_atom": 0.72, "layer_work_function_eV": 2.44, "layer_magnetic_order": null, "layer_thickness_between_outermost_nuclei_Å": 6.73, "layer_strain_when_freed_percent": {"least": -2.0, "greatest": -0.8}, "layer_spacing_in_the_crystal_Å": 8.94, "shortest_contact_between_layers_Å": 4.42}, "ground_state": {"method": "r²SCAN+rVV10", "program": "dft", "energy_above_hull_meV_per_atom": 43, "magnetic_order": "ferromagnetic", "kind_of_order_is_decided_in_this_method": false}, "notes_on_the_results": {"notes": ["Those differ slightly, which adds to the error of any difference between the runs, and can by itself fail a check.", "By an estimate from runs of rigid layers, the crystal would gain 0.3 meV/Å² by sliding its layers to another stacking.", "The crystal's moments died in the free layer, and its values are without them. But its runs passed through a lower state on the way, so it may well be magnetic, and no order is given.", "The shortest contact between the crystal's layers is Ba–Ba, which may be partly a chemical bond, unlike those in the van der Waals crystals of our tests."]}, "run_times": {"this_property": ["r²SCAN+rVV10 single point, 5 runs (12 atoms, 392 k-points, spin-polarised): 2.2 to 4.7 min each on 16 vCPUs, summing to 18 min.", "r²SCAN+rVV10 single point, 3 runs (12 atoms, cell with vacuum): from 32 s (56 k-points) to 2.5 min (49 k-points, spin-polarised) on 16 vCPUs (AMD EPYC), summing to 5.1 min.", "r²SCAN+rVV10 relaxation in a fixed cell, 5 runs (12 atoms, 49 k-points, cell with vacuum): from 78 s (3 steps) to 11 min (spin-polarised, 7 steps) on 16 vCPUs, summing to 21 min.", "r²SCAN+rVV10 single point with band energies (12 atoms, 56 k-points, bands at 108 k-points, cell with vacuum): 2.0 min on 16 vCPUs (Intel Xeon).", "Together these used 13 vCPU-hours."]}}